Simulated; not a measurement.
{"formula": "C17H16ClNO2", "space_group": "P-1", "property": "orbital make-up of the electronic states", "method": {"name": "r²SCAN+rVV10, with Löwdin's projections of the states", "program": "our DFT code", "known_error": "In our tests on 61 crystals, our DFT code and VASP agreed within 0.05 eV on a centre and 1 point on a share nine times in ten, but another choice of orbitals often changes a share by 10 to 60% of itself, and typically moves a centre by 0.1 eV, or by 0.3 for an early metal's d and 0.7 for a metal's p."}, "notes": ["Our DFT code projects the states on free atoms' orbitals, made orthogonal by Löwdin's method, and our own script averages over energy, so counts and shares are approximate.", "A shell's centre is the mean energy of the middle 80% of its filled states, over all its element's atoms, and its marks are the means around their 10% and 90% points. Its count includes its share of the bonds, so a formally empty shell has one too.", "What a shell has below the lowest energy that is counted, as in the 2s bands of N, O and F, is left out, so its count can be short.", "Energies are from the valence-band top, and states are counted down to −12 eV. A shell may have gaps between its marks, so its centre is a mean and needn't be a level. Weight in a distant band can pull a mark far out, and the centre too.", "The shares of the highest filled and the lowest empty state are means over any states that are degenerate with them. Those within 0.3 eV can differ, since a flatter band nearby can outweigh that state.", "The rest of the states lies in shells that aren't named, such as most elements' outer s, or in no orbital, as between the atoms.", "The remaining notes are on the crystal's structure and ground state.", "In a crystal of molecules, the gap in r²SCAN+rVV10 was typically 35 to 45% narrower than by G₀W₀ in our tests."], "values": {"filled_shells": {"C 2p": {"electrons_per_atom": 2.8, "centre_eV": -4.88, "lower_mark_eV": -9.3, "upper_mark_eV": -1.1}, "H 1s": {"electrons_per_atom": 0.7, "centre_eV": -5.41, "lower_mark_eV": -9.8, "upper_mark_eV": -2.8}, "O 2p": {"electrons_per_atom": 4.5, "centre_eV": -3.99, "lower_mark_eV": -8.3, "upper_mark_eV": -0.6}, "N 2p": {"electrons_per_atom": 3.7, "centre_eV": -3.44, "lower_mark_eV": -9.5, "upper_mark_eV": -0.2}, "Cl 3p": {"electrons_per_atom": 5.1, "centre_eV": -3.24, "lower_mark_eV": -6.6, "upper_mark_eV": -1.5}}, "shares_within_0.3_eV_of_the_valence_band_top_percent": {"C 2p": 56, "N 2p": 23, "Cl 3p": 10, "O 2p": 5, "H 1s": 1, "the rest": 5}, "shares_within_0.3_eV_of_the_conduction_band_bottom_percent": {"C 2p": 74, "O 2p": 20, "N 2p": 1, "the rest": 4}, "shares_of_the_highest_filled_state_percent": {"C 2p": 57, "N 2p": 24, "Cl 3p": 8, "O 2p": 4, "H 1s": 1, "the rest": 5}, "shares_of_the_lowest_empty_state_percent": {"C 2p": 74, "O 2p": 20, "N 2p": 1, "the rest": 5}}, "structure": {"cell": {"a": 7.848, "b": 8.502, "c": 11.248, "alpha": 105.91, "beta": 95.05, "gamma": 96.85}, "sites": [["C", "2i", 0.0178, 0.4501, 0.1864], ["C", "2i", 0.0136, 0.3967, 0.8231], ["C", "2i", 0.0826, 0.6348, 0.7486], ["C", "2i", 0.1514, 0.3277, 0.7701], ["C", "2i", 0.1996, 0.88, 0.4805], ["C", "2i", 0.1833, 0.1644, 0.7864], ["C", "2i", 0.2151, 0.5629, 0.6912], ["C", "2i", 0.2519, 0.409, 0.7005], ["C", "2i", 0.2814, 0.3138, 0.4275], ["C", "2i", 0.314, 0.8969, 0.0716], ["C", "2i", 0.3373, 0.7964, 0.4143], ["C", "2i", 0.3627, 0.7397, 0.044], ["C", "2i", 0.3604, 0.1461, 0.8326], ["C", "2i", 0.4033, 0.3011, 0.5329], ["C", "2i", 0.4278, 0.0321, 0.1479], ["C", "2i", 0.4094, -0.0109, 0.8064], ["C", "2i", 0.477, 0.2822, 0.9061], ["H", "2i", 0.066, 0.6697, 0.1272], ["H", "2i", 0.0582, 0.7563, 0.7447], ["H", "2i", 0.1099, 0.9098, 0.4129], ["H", "2i", 0.1262, 0.8007, 0.5259], ["H", "2i", 0.1706, 0.3699, 0.4608], ["H", "2i", 0.1877, 0.914, 0.0339], ["H", "2i", 0.2567, 0.9944, 0.5514], ["H", "2i", 0.2368, 0.1904, 0.3635], ["H", "2i", 0.2853, 0.6785, 0.3453], ["H", "2i", 0.2945, 0.6267, 0.6395], ["H", "2i", 0.2748, 0.6339, 0.9842], ["H", "2i", 0.3476, 0.3873, 0.3746], ["H", "2i", 0.3192, 0.885, 0.7481], ["H", "2i", 0.409, 0.8738, 0.3666], ["H", "2i", 0.3906, 0.1544, 0.1701], ["H", "2i", 0.4404, 0.4045, 0.9238], ["O", "2i", 0.0628, 0.0507, 0.7658], ["O", "2i", 0.4583, 0.7651, 0.5076], ["N", "2i", 0.3879, 0.3382, 0.6487], ["Cl", "2i", 0.1833, 0.3601, 0.1131]], "relaxed_in": "r²SCAN+rVV10", "starting_structure": "a measured one from the Crystallography Open Database"}, "ground_state": {"method": "r²SCAN+rVV10", "program": "our DFT code", "energy_above_hull_meV_per_atom": 229, "magnetic_order": "none"}, "notes_on_the_results": {"notes": ["The remaining notes are on the crystal's structure and ground state.", "Its volume ends 8% smaller than in the measured structure from which it began. The calculation leaves out thermal and zero-point expansion."]}, "run_times": {"this_property": ["Our DFT code, r²SCAN+rVV10 single point with density of states (74 atoms, 36 k-points, 294-point k-mesh for the density of states): 2.8 min on 16 vCPUs (AMD EPYC)."]}}